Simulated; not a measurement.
{"formula": "Ti5Pd6Zn", "space_group": "Immm", "property": "orbital make-up of the electronic states", "method": {"name": "r²SCAN, with Löwdin's projections of the states", "program": "our DFT code", "known_error": "In our tests on 61 crystals, our DFT code and VASP agreed within 0.05 eV on a centre and 1 point on a share nine times in ten, but another choice of orbitals often changes a share by 10 to 60% of itself, and typically moves a centre by 0.1 eV, or by 0.3 for an early metal's d and 0.7 for a metal's p."}, "notes": ["Our DFT code projects the states on free atoms' orbitals, made orthogonal by Löwdin's method, and our own script averages over energy, so counts and shares are approximate.", "A shell's centre is the mean energy of the middle 80% of its filled states, over all its element's atoms, and its marks are the means around their 10% and 90% points. Its count includes its share of the bonds, so a formally empty shell has one too.", "In our tests against measurement (in arXiv:1505.05245 and arXiv:2007.11150), r²SCAN put the d states of Zn and Cd 1.6 to 3.2 eV too high.", "Energies are from the Fermi level, and states are counted down to −12 eV, or −17 for Ti 3d and Zn 3d. A shell may have gaps between its marks, so its centre is a mean and needn't be a level. Weight in a distant band can pull a mark far out, and the centre too.", "Densities of states are of both spins, and are converged to about 5%, except beside narrow peaks and in dips. Those at the Fermi level are averaged over about 0.1 eV, so beside a steep edge they take in its tail.", "The rest of the states lies in shells that aren't named, such as most elements' outer s, or in no orbital, as between the atoms. Most metals' empty p shells aren't projected on, so their neighbours' counts and shares take in part of that weight.", "The remaining notes are on the crystal's structure and ground state.", "r²SCAN can give a metal moments that are too large, or that the real one lacks, and can choose the wrong order."], "caution": "The crystal's structure or ground state is in some doubt; see the notes after the results.", "values": {"filled_shells": {"Ti 3d": {"electrons_per_atom": 2.8, "centre_eV": -1.95, "lower_mark_eV": -4.8, "upper_mark_eV": -0.3}, "Pd 4d": {"electrons_per_atom": 9.2, "centre_eV": -3.88, "lower_mark_eV": -5.2, "upper_mark_eV": -2.4}, "Zn 3d": {"electrons_per_atom": 10.0, "centre_eV": -7.43, "lower_mark_eV": -7.5, "upper_mark_eV": -6.8}}, "states_at_the_fermi_level_per_eV_per_atom": 0.78, "mean_states_per_eV_per_atom_in_ranges_from_the_fermi_level": {"−1.5 to 0 eV": 0.69, "−0.3 to 0 eV": 0.67, "0 to 0.3 eV": 0.78, "0 to 1.5 eV": 1.05}, "shares_at_the_fermi_level_percent": {"Ti 3d": 68, "Pd 4d": 19, "the rest": 13}, "states_at_the_fermi_level_per_eV_per_atom_of_its_element": {"Ti 3d": 1.27, "Pd 4d": 0.3, "Zn 3d": 0.01}}, "structure": {"cell": {"a": 4.037, "b": 7.462, "c": 12.097}, "sites": [["Ti", "2a", 0, 0, 0], ["Ti", "4i", 0, 0, 0.326], ["Ti", "4j", 0.5, 0, 0.1582], ["Pd", "4h", 0, 0.2333, 0.5], ["Pd", "8l", 0, 0.2571, 0.1671], ["Zn", "2d", 0.5, 0, 0.5]], "relaxed_in": "r²SCAN", "starting_structure": "a calculated one from the Alexandria database"}, "ground_state": {"method": "r²SCAN", "program": "our DFT code", "energy_above_hull_meV_per_atom": 28, "magnetic_order": "antiferromagnetic", "kind_of_order_is_decided_in_this_method": false}, "notes_on_the_results": {"notes": ["Within 1.5 eV of the Fermi level the density of states, per eV and atom and averaged over about 0.1 eV, is highest (1.36) at +0.70 eV. Within 1.5 eV of the Fermi level it is lowest (0.46) at the lower end of that range.", "The remaining notes are on the crystal's structure and ground state.", "The magnetic order is undecided, since the lowest states are too close to rank with confidence."]}, "run_times": {"this_property": ["Our DFT code, r²SCAN single point with density of states (24 atoms, 135 k-points, 864-point k-mesh for the density of states, spin-polarised): 5.0 min on 16 vCPUs (AMD EPYC)."]}}